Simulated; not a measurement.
{"formula": "SrCdZnO3", "space_group": "P2_1/m", "property": "refractive index and optical absorption", "method": {"name": "r²SCAN by independent particles, moved to HSE06's gap, without excitons, local fields, phonons or spin–orbit coupling", "program": "dft", "known_error": "In our tests on 54 crystals with direct gaps over 1.2 eV, it missed the refractive index measured below the gap by 3% on average, while Abbe numbers were about a quarter too high, and absorption near the edge was often only half the measured."}, "notes": ["The onsets share the error of HSE06's gap. In our tests on 31 oxides and halides of Zn, Cd, Ga, In, Ge, Sn or Sb, HSE06's gap was nearly always narrower than the measured one, by 0.55 eV on average.", "The remaining notes are on the crystal's structure and ground state.", "The gap of an oxide of Zn, Cd, In or tetravalent Sn in r²SCAN is often half the real one."], "structure": {"cell": {"a": 5.785, "b": 3.316, "c": 8.442, "beta": 94.64}, "sites": [["Sr", "2e", 0.2003, 0.25, 0.1849], ["Cd", "2e", 0.7444, 0.25, 0.4526], ["Zn", "2e", 0.2935, 0.25, 0.8356], ["O", "2e", 0.0261, 0.25, 0.661], ["O", "2e", 0.5165, 0.25, 0.6698], ["O", "2e", 0.7566, 0.25, 0.0456]], "relaxed_in": "r²SCAN", "starting_structure": "a calculated one from the Alexandria database"}, "values": {"refractive_index_at_long_wavelengths": 2.02, "electronic_permittivity": 4.09, "refractive_index_at_589_nm": 2.1, "refractive_index_at_589_nm_by_polarisation": {"at 47° from c": 2.09, "along b": 2.09, "at 42° from a": 2.11}, "birefringence_at_long_wavelengths": 0.023, "birefringence_at_589_nm": 0.023, "abbe_number": null, "onset_of_direct_absorption_at_1_per_μm_eV": 2.99, "onset_above_band_gap_eV": 0.34, "onset_of_direct_absorption_at_10_per_μm_eV": 3.71, "direct_absorption_at_589_nm_per_μm": 0, "efficiency_of_an_ideal_solar_cell_0.5_μm_thick_by_direct_absorption_percent": 4.3}, "ground_state": {"method": "r²SCAN", "program": "dft", "energy_above_hull_meV_per_atom": 42, "magnetic_order": "none"}, "notes_on_the_results": {"notes": ["Every transition is moved up by 0.93 eV, which makes the least direct gap 2.65 eV, as in HSE06. That is also its band gap.", "The transition across r²SCAN's least direct gap, at Γ, is forbidden or nearly so: its Kane energy 2|p|²/m is under 0.01 eV. The first transition at that point whose mean Kane energy is 1 eV or more lies 0.29 eV higher.", "Direct absorption that is under 1 per μm, but can still matter in a thick piece, begins at the least direct gap of 2.65 eV.", "Some polarisation reaches 1 per μm at 2.94 eV, and at 3.16 eV all of them do, a spread of 0.22 eV. The first polarisation lies along b and the last at 3° from c, 90° apart.", "Up to 10 eV, the mean ε₂, smoothed by 0.1 eV, has a peak of 4.7 at 8.9 eV.", "The mean index rises by 0.0702 from 656 to 486 nm, for an Abbe number of 15.6, which doesn't count, since the crystal absorbs at or near those wavelengths.", "Sunlight (AM1.5G) offers 4.5 mA/cm² above the band gap of 2.65 eV, of which a film 500 nm thick on a mirror, with no reflection at its front, absorbs 2.0. With only the radiative loss of a perfect absorber with that gap, a film's efficiency would be 4.3%."]}, "run_times": {"this_property": ["HSE06 single point with band energies (12 atoms, 72 k-points, bands at 2 k-points): 28 s on 16 vCPUs (Intel Xeon).", "r²SCAN single point with independent-particle optics (12 atoms, 120 k-points, 60-point k-mesh for the optics, 106 bands, k·p interpolation between the k-points): 1.9 min on 4 vCPUs (Intel Xeon).", "r²SCAN single point with independent-particle optics (12 atoms, 120 k-points, 1 k-point for the optics, 28 empty bands): 38 s on 4 vCPUs (Intel Xeon).", "Together these used 17 vCPU-minutes."]}}